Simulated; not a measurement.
{"formula": "Zn3In2Se6", "space_group": "R3", "property": "point defect", "of": {"defect": "interstitial In"}, "method": {"name": "HSE06 supercell at one k-point, with the atoms held where r²SCAN+rVV10 left them after a search in PBEsol, and corrected for its size", "program": "VASP 6.6.1, with our DFT code for the band gap and the permittivities, and pydefect 0.10.1 for the correction"}, "notes": ["Charges from +3 to +1 were calculated, in a supercell of 55 atoms whose images lie 10.4 Å apart. There, at one mean-value k-point, away from Γ, VASP relaxed 18 defect structures with PBEsol, and then, with r²SCAN+rVV10, the best at each charge that the defect held. A relaxation stops, often at its first step in the second functional, once it is predicted to gain under 4 meV more in the first or 8 meV in the second, and that gain is counted. One that runs out of steps may have up to 50 meV left. The size correction (after Kumagai and Oba) uses a static permittivity of 9.7 to 11.1 by axis.", "Only its likeliest places were calculated, so a lower one may have been missed. Only the nearest neighbours are listed, so longer bonds may be left out.", "The remaining notes are on the crystal's structure and ground state.", "The gap in r²SCAN+rVV10 is typically 20 to 30% too narrow, by our tests."], "caution": "Some of these results are doubtful; see the notes after them.", "values": {"host_band_gap_eV": 1.88, "stable_charges": null, "transition_levels": [{"charges": "+3/+1", "above_valence_band_eV": 1.54, "below_conduction_band_eV": 0.34}, {"charges": "+1/0", "above_valence_band_eV": null, "below_conduction_band_eV": null}]}, "structure": {"cell": {"a": 6.956, "c": 19.848}, "sites": [["Zn", "9b", 0.0016, 0.3139, 0], ["In", "3a", 0, 0, 0.1632], ["In", "3a", 0, 0, 0.4964], ["Se", "3a", 0, 0, 0.2957], ["Se", "3a", 0, 0, 0.6279], ["Se", "3a", 0, 0, 0.9503], ["Se", "9b", 0.0363, 0.3699, 0.456]], "relaxed_in": "r²SCAN+rVV10", "starting_structure": "a calculated one, made by putting other elements into a structure from the Materials Project or the Crystallography Open Database and relaxing it with the learned potential PET-OMat"}, "ground_state": {"method": "r²SCAN+rVV10", "program": "our DFT code", "energy_above_hull_meV_per_atom": 19, "magnetic_order": "none"}, "notes_on_the_results": {"notes": ["VASP then ran HSE06 on five of the defect's structures and on the perfect cell, with the atoms held. Those are the states that were stable in r²SCAN or might become so, and the hybrid hasn't tested any other charge. The valence-band top is the perfect cell's highest level, moved by r²SCAN's step from its k-point to the true top, and the gap of 1.9 eV is HSE06's by our DFT code.", "The study in r²SCAN has these doubts. No charge more negative than +1 was calculated. The defect may rearrange again to take more carriers, so which of those are stable isn't known. The hybrid ran only on its structures, so a level beside a charge of 0 isn't settled here either.", "As the Fermi level rises through the gap, the defect's charge seems to go from +3 to +1, then 0. (+3/+1) lies 1.54 eV above the valence-band top and 0.34 eV below the conduction-band bottom. It takes more than one electron at once (negative U), and there the charge +2 lies 0.30 eV higher. (+1/0) is shallow: no supercell had that charge, and a hydrogen-like model with a calculated band mass of 0.15 free-electron masses binds it by roughly 0.02 eV. No negative state was found to be stable in the gap.", "Counting from the valence-band top, the study from r²SCAN+rVV10's energies, in the same gap, has (+3/+1) at 1.45 eV; (+1/0) shallow, about 0.02 eV from the conduction-band bottom by a hydrogen-like model. Not all of that study's levels are settled.", "At a charge of +3, it has 4 Se at 2.58 Å, and one Zn atom has moved 3.9 Å away from it. At a charge of +1, it has 3 Se at 2.64 to 2.82 Å and 2 In at 3.01 to 3.14 Å.", "Where this defect's charge is +3 or +2, an atom has left its site, or a carrier lies some way off, so the defect has no clear centre. The size correction's point charge is then put at whichever of several places, among the defect's parts, makes the correction largest. One point charge describes so extended a defect only roughly, so those energies and their levels are less sure.", "No run was made at a charge of 0, so a deeper state there isn't ruled out. No run was made at a negative charge, since the search stops where PBEsol shows no level of the defect's own for more electrons, so such a state isn't ruled out. At charges of +3 and +1, seven of the structures began with this In exchanged with a nearby Zn, or in a further void, between cations. Low-lying results were relaxed at neighbouring charges too. The promising ones were relaxed with r²SCAN+rVV10 too, and were to count only where they lay over 0.05 eV below the best other structure. In VASP's runs with r²SCAN+rVV10, those led to a lower structure than the rest of the search did, by 0.47 eV at +3. At +3 the hybrid was run both on the best of those structures and on the best other one, and took the lower by its own energies. At +3 this In has taken the place of one Zn, and lies 0.14 Å from that site. So the defect is there really In on Zn's site, with an interstitial Zn 4.01 Å away. At +3 that Zn has 4 Se at 2.43 Å. No barrier between the forms was calculated, so a higher one may persist, with other levels. Not every stable charge has that form, and a level between two forms holds only in equilibrium, since the atoms have to change places. The distortions that might trap a carrier at +3 were sought only on the In and the atoms nearest it, which needn't include the displaced Zn. Once this In has the site of one Zn, and that atom lies about 4.1 Å away or more, the two are taken as separate defects, and aren't counted here. Those may together cost less."], "on_the_method": {"known_error": "This sort of defect wasn't checked systematically, but donors' levels deeper than 0.1 eV were 0.3 eV from measured ones on average, and anion vacancies' 0.5 eV."}}, "run_times": {"this_property": ["Our DFT code, r²SCAN single point, 2 runs (11 atoms): 11 s (50 k-points) and 24 s (162 k-points) on 4 vCPUs (AMD EPYC).", "Our DFT code, r²SCAN single point with band energies, 4 runs (11 atoms): from 11 s (50 k-points, bands at 3 k-points) to 28 s (81 k-points, bands at 4 k-points) on 4 vCPUs, summing to 77 s.", "Our DFT code, HSE06 single point (11 atoms, 4×4×4 k-mesh): 53 s on 16 vCPUs (AMD EPYC).", "Our DFT code, r²SCAN DFPT Γ-point phonons, permittivity and Born charges with their ground state (11 atoms, 98 k-points, further k-points of its own for the field's response): 72 s on 16 vCPUs (AMD EPYC).", "pydefect, finite-size charge corrections, 40 runs: 2 to 5 s each on 4 vCPUs, summing to 2.0 min.", "Its runs, timed or not, include those on the perfect crystal, and the semilocal search for the defect's structures."]}}